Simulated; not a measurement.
{"material": "NbS on GaAs(001)", "family": "metallic compounds on III–V and II–VI semiconductors", "design": {"semiconductor": "GaAs", "face": "(001)", "contact": "NbS"}, "name": "NbS on GaAs(001)", "semiconductor": "GaAs", "semiconductor_face": "(001)", "contact": "NbS", "contact_structure": "relaxed from COD 1539266", "contact_space_group": "P6_3/mmc", "spin": "none, so any magnetic order is left out", "terminating_element": null, "segregated_element": null, "method": "Periodic cells of alternating semiconductor and contact, each with two interfaces and its own orientation of the contact, which takes the strain. The learned potential PET-MAD chose each cell's endings and arrangement. Our DFT code then relaxed all but the semiconductor's middle in r²SCAN (PAW, 480 eV). A barrier joins r²SCAN's Fermi level to the bulk's HSE06 band edges through the electrostatic potential in that middle, with spin–orbit coupling in the valence edge. It and the interface energy are means of the cell's two interfaces. The interface energy is against the bulk semiconductor and the strained contact, whose strain energy is the learned potential's, at the chemical potentials given, which are in the middle of any range that is left free, and against the pure element for any added atoms. That with no reservoir has each cell at the potentials that favour it least, of those that the two crystals allow. A relaxation has settled once its forces are under 0.12 eV/Å and the next step promises under 0.03 eV, or once they are under 0.35 eV/Å and two steps have gained under 0.03 eV.", "check_against_measurements": {"summary": "This method failed its comparison with measurements on such contacts. Against 47 published barriers of cleanly laid contacts on III–V crystals, nearly all pure metals and two on an antimony-covered face, it was 0.30 eV off (root mean square), and 0.19 eV too low on average. The difference between two contacts on one crystal was 0.22 eV off, which is worse than the 0.17 eV of predicting none, though the difference between two semiconductors under one metal did beat that. These compounds, the ordered alloys and interface energies are unchecked. So these values are this method's, and aren't known to be a real contact's.", "properties": {}}, "notes": ["arsenic's chemical potential is against its layers as r²SCAN relaxed them, which lie much further apart than in grey arsenic", "every interface is clean and at 0 K; the search lets the outer 3 to 4 Å of each crystal mix, which for a reactive metal can take up most or all of the contact, as that may be only 11 Å thick", "the search is short and can miss the lowest arrangement, and the barriers have no image lowering or band bending", "the k-mesh is shifted to leave out the zone's centre, so states at a band's very edge aren't sampled; a negative barrier means that the Fermi level lies in the band, and its size is rough", "VASP supplied the band edges' small steps from the k-mesh to the true extrema, and the spin–orbit shift"], "caution": "Some of these results are doubtful; see the notes after them.", "electron_barrier_eV": 0.6, "hole_barrier_eV": 0.62, "hse06_band_gap_eV": 1.23, "interface_energy_J_per_m2": 0.28, "interface_energy_with_no_reservoir_J_per_m2": 1.44, "values_are": "means over the cells", "cells_without_a_result": 0, "barrier_standard_error_eV": 0.1, "barrier_standard_error_is": "from the 0.14 eV by which such a contact's cells usually scatter", "chemical_potentials_against_the_elements_eV": {"Ga": -0.45, "As": -0.45, "Nb": -1.07, "S": -1.07}, "cells": [{"contact_face": "(0001)", "contact_strains_percent": [3.2, -0.7], "area_angstrom2": 48.2, "formula": "As21Ga24Nb25S30", "electron_barrier_eV": 0.56, "hole_barrier_eV": 0.67, "interface_energy_J_per_m2": 0.12, "k_mesh": [6, 4, 1], "largest_force_eV_per_angstrom": 0.097, "relaxation_settled": true, "thickest_mixed_layer_angstrom": 0.0, "contact_atoms": 55, "contact_atoms_over_3.6_angstrom_from_the_semiconductors": 45, "structure_from_the_learned_potential": {"lattice_angstrom": [[4.01, 4.01, 0.0], [-8.019, 4.01, 0.0], [-5.64, 0.014, 40.286]], "species": ["Nb", "Nb", "Nb", "Nb", "Nb", "S", "S", "S", "S", "S", "Ga", "Ga", "Ga", "As", "As", "As", "Ga", "Ga", "Ga", "As", "As", "As", "Ga", "Ga", "Ga", "As", "As", "As", "Ga", "Ga", "Ga", "As", "As", "As", "Ga", "Ga", "Ga", "As", "As", "As", "Ga", "Ga", "Ga", "As", "As", "As", "Ga", "Ga", "Ga", "As", "As", "As", "Ga", "Ga", "Ga", "S", "S", "S", "S", "S", "Nb", "Nb", "Nb", "Nb", "Nb", "S", "S", "S", "S", "S", "Nb", "Nb", "Nb", "Nb", "Nb", "S", "S", "S", "S", "S", "Nb", "Nb", "Nb", "Nb", "Nb", "S", "S", "S", "S", "S", "Nb", "Nb", "Nb", "Nb", "Nb", "S", "S", "S", "S", "S"], "cartesian_positions_angstrom": [[-6.389, 5.472, -13.558], [-3.541, 6.112, -13.554], [2.222, 4.323, -13.526], [-4.115, 3.152, -13.495], [-1.126, 3.849, -13.48], [-7.9, 4.053, -12.073], [-1.585, 5.752, -12.036], [-2.334, 2.308, -12.025], [0.842, 3.14, -11.931], [-4.73, 4.942, -11.828], [-6.017, 5.999, -9.979], [-1.23, 5.963, -9.692], [-2.774, 2.03, -9.693], [-6.057, 3.991, -8.566], [2.052, 4.007, -8.57], [-2.006, 4.0, -8.482], [0.033, 3.942, -7.097], [-4.038, 4.073, -7.097], [-8.021, 4.003, -7.088], [-4.016, 6.031, -5.656], [0.007, 1.98, -5.659], [-4.009, 2.003, -5.716], [-2.005, 2.005, -4.253], [-2.005, 6.015, -4.253], [-6.015, 6.015, -4.253], [-2.005, 4.01, -2.835], [-6.015, 4.01, -2.835], [2.005, 4.01, -2.835], [0.0, 0.0, -1.418], [0.0, 4.01, -1.418], [-4.01, 4.01, -1.418], [0.0, 2.005, 0.0], [0.0, 6.015, 0.0], [-4.01, 6.015, 0.0], [-2.005, 6.015, 1.418], [2.005, 2.005, 1.418], [-2.005, 2.005, 1.418], [-6.015, 4.01, 2.835], [2.005, 4.01, 2.835], [-2.005, 4.01, 2.835], [0.0, 4.01, 4.253], [-4.01, 4.01, 4.253], [0.0, 0.0, 4.253], [-0.024, 6.021, 5.656], [-3.991, 6.007, 5.658], [0.001, 2.004, 5.716], [-2.006, 6.021, 7.088], [-2.073, 2.039, 7.093], [-5.95, 5.99, 7.099], [2.007, 4.019, 8.482], [-1.995, 4.056, 8.565], [-6.019, 3.968, 8.568], [-0.034, 0.778, 9.691], [0.044, 3.243, 9.694], [-4.002, 4.015, 9.978], [-2.955, 2.758, 11.837], [-5.169, 5.187, 11.927], [-0.324, 0.336, 12.021], [0.246, 3.607, 12.038], [-2.07, 5.914, 12.091], [2.15, 3.126, 13.477], [-1.158, 2.114, 13.492], [-6.357, 3.822, 13.534], [-0.109, 5.573, 13.557], [-3.509, 4.409, 13.569], [-1.536, 4.028, 15.179], [1.642, 4.858, 15.271], [-3.979, 6.476, 15.159], [-4.754, 3.226, 15.388], [0.839, 1.652, 15.144], [-3.28, 4.753, 16.833], [-0.261, 5.206, 16.904], [2.169, 2.987, 16.824], [-6.766, 3.828, 16.847], [-0.873, 2.226, 16.837], [-2.842, 2.757, 18.432], [0.359, 3.511, 18.601], [-5.266, 5.162, 18.447], [-2.037, 5.982, 18.539], [-0.475, 0.336, 18.5], [-3.522, 4.549, 20.112], [-0.096, 5.533, 20.166], [2.289, 3.008, 20.161], [-6.586, 3.839, 20.136], [-1.112, 2.069, 20.15], [-1.591, 4.052, 21.71], [1.637, 4.822, 21.874], [-3.933, 6.473, 21.775], [-4.765, 3.262, 21.829], [0.874, 1.629, 21.755], [-3.395, 4.743, 23.441], [-0.383, 5.304, 23.449], [2.202, 2.87, 23.454], [-6.598, 3.792, 23.477], [-0.848, 2.288, 23.385], [-2.849, 2.735, 24.916], [0.374, 3.541, 25.092], [-5.262, 5.16, 25.149], [-2.073, 5.968, 25.154], [-0.457, 0.363, 25.015]]}, "structure_relaxed_in_r2scan": {"lattice_angstrom": [[4.01, 4.01, 0.0], [-8.019, 4.01, 0.0], [-5.487, 0.145, 40.208]], "species": ["Nb", "Nb", "Nb", "Nb", "Nb", "S", "S", "S", "S", "S", "Ga", "Ga", "Ga", "As", "As", "As", "Ga", "Ga", "Ga", "As", "As", "As", "Ga", "Ga", "Ga", "As", "As", "As", "Ga", "Ga", "Ga", "As", "As", "As", "Ga", "Ga", "Ga", "As", "As", "As", "Ga", "Ga", "Ga", "As", "As", "As", "Ga", "Ga", "Ga", "As", "As", "As", "Ga", "Ga", "Ga", "S", "S", "S", "S", "S", "Nb", "Nb", "Nb", "Nb", "Nb", "S", "S", "S", "S", "S", "Nb", "Nb", "Nb", "Nb", "Nb", "S", "S", "S", "S", "S", "Nb", "Nb", "Nb", "Nb", "Nb", "S", "S", "S", "S", "S", "Nb", "Nb", "Nb", "Nb", "Nb", "S", "S", "S", "S", "S"], "cartesian_positions_angstrom": [[-6.409, 5.315, -13.531], [-3.562, 5.963, -13.537], [2.268, 4.146, -13.48], [-4.045, 2.903, -13.53], [-1.131, 3.66, -13.492], [-7.904, 3.833, -11.994], [-1.573, 5.572, -12.047], [-2.304, 2.134, -11.999], [0.868, 2.954, -11.878], [-4.731, 4.732, -11.83], [-5.866, 6.042, -9.975], [-1.219, 5.96, -9.712], [-2.767, 2.019, -9.672], [-6.045, 4.002, -8.574], [2.035, 4.015, -8.511], [-2.005, 4.005, -8.477], [0.012, 3.939, -7.071], [-4.04, 4.072, -7.093], [-8.003, 4.015, -7.09], [-4.015, 6.036, -5.656], [0.008, 1.978, -5.643], [-4.014, 2.007, -5.703], [-2.005, 2.005, -4.253], [-2.005, 6.015, -4.253], [-6.015, 6.015, -4.253], [-2.005, 4.01, -2.835], [-6.015, 4.01, -2.835], [2.005, 4.01, -2.835], [0.0, 0.0, -1.418], [0.0, 4.01, -1.418], [-4.01, 4.01, -1.418], [0.0, 2.005, 0.0], [0.0, 6.015, 0.0], [-4.01, 6.015, 0.0], [-2.005, 6.015, 1.418], [2.005, 2.005, 1.418], [-2.005, 2.005, 1.418], [-6.015, 4.01, 2.835], [2.005, 4.01, 2.835], [-2.005, 4.01, 2.835], [0.0, 4.01, 4.253], [-4.01, 4.01, 4.253], [0.0, 0.0, 4.253], [-0.023, 6.019, 5.654], [-3.981, 6.007, 5.644], [-0.003, 2.007, 5.704], [-2.008, 5.994, 7.09], [-2.07, 2.033, 7.094], [-5.944, 5.997, 7.071], [2.006, 4.006, 8.475], [-1.997, 4.037, 8.578], [-6.014, 3.973, 8.512], [-0.015, 0.752, 9.666], [0.056, 3.214, 9.716], [-4.033, 3.866, 9.981], [-2.787, 2.719, 11.838], [-5.008, 5.118, 11.904], [-0.163, 0.276, 11.981], [0.412, 3.563, 12.051], [-1.889, 5.866, 12.014], [2.342, 3.082, 13.478], [-0.952, 2.015, 13.506], [-6.216, 3.719, 13.499], [-0.006, 5.553, 13.542], [-3.365, 4.384, 13.562], [-1.386, 3.963, 15.155], [1.787, 4.8, 15.24], [-3.813, 6.435, 15.139], [-4.598, 3.173, 15.353], [1.015, 1.593, 15.088], [-3.192, 4.691, 16.839], [-0.073, 5.172, 16.845], [2.294, 2.916, 16.801], [-6.537, 3.836, 16.798], [-0.696, 2.133, 16.817], [-2.671, 2.709, 18.36], [0.516, 3.458, 18.57], [-5.112, 5.122, 18.434], [-1.876, 5.931, 18.502], [-0.314, 0.271, 18.459], [-3.339, 4.529, 20.105], [0.072, 5.46, 20.086], [2.421, 2.945, 20.112], [-6.427, 3.77, 20.095], [-0.943, 2.034, 20.134], [-1.412, 4.021, 21.634], [1.791, 4.771, 21.86], [-3.778, 6.407, 21.748], [-4.591, 3.202, 21.77], [1.011, 1.562, 21.724], [-3.248, 4.609, 23.413], [-0.222, 5.319, 23.38], [2.353, 2.807, 23.385], [-6.379, 3.709, 23.413], [-0.755, 2.277, 23.371], [-2.697, 2.673, 24.89], [0.53, 3.505, 25.056], [-5.082, 5.092, 25.097], [-1.925, 5.894, 25.117], [-0.279, 0.342, 24.936]]}}, {"contact_face": "(0001)", "contact_strains_percent": [-0.7, -4.5], "area_angstrom2": 80.4, "formula": "As35Ga40Nb45S54", "electron_barrier_eV": 0.65, "hole_barrier_eV": 0.58, "interface_energy_J_per_m2": 0.45, "k_mesh": [6, 2, 1], "largest_force_eV_per_angstrom": 0.173, "relaxation_settled": false, "thickest_mixed_layer_angstrom": 0.0, "contact_atoms": 99, "contact_atoms_over_3.6_angstrom_from_the_semiconductors": 81, "structure_from_the_learned_potential": {"lattice_angstrom": [[4.01, 4.01, 0.0], [-12.029, 8.019, 0.0], [-3.309, 4.672, 41.179]], "species": ["Nb", "Nb", "Nb", "Nb", "Nb", "Nb", "Nb", "Nb", "Nb", "S", "S", "S", "S", "S", "S", "S", "S", "S", "Ga", "Ga", "Ga", "Ga", "Ga", "As", "As", "As", "As", "As", "Ga", "Ga", "Ga", "Ga", "Ga", "As", "As", "As", "As", "As", "Ga", "Ga", "Ga", "Ga", "Ga", "As", "As", "As", "As", "As", "Ga", "Ga", "Ga", "Ga", "Ga", "As", "As", "As", "As", "As", "Ga", "Ga", "Ga", "Ga", "Ga", "As", "As", "As", "As", "As", "Ga", "Ga", "Ga", "Ga", "Ga", "As", "As", "As", "As", "As", "Ga", "Ga", "Ga", "Ga", "Ga", "As", "As", "As", "As", "As", "Ga", "Ga", "Ga", "Ga", "Ga", "S", "S", "S", "S", "S", "S", "S", "S", "S", "Nb", "Nb", "Nb", "Nb", "Nb", "Nb", "Nb", "Nb", "Nb", "S", "S", "S", "S", "S", "S", "S", "S", "S", "Nb", "Nb", "Nb", "Nb", "Nb", "Nb", "Nb", "Nb", "Nb", "S", "S", "S", "S", "S", "S", "S", "S", "S", "Nb", "Nb", "Nb", "Nb", "Nb", "Nb", "Nb", "Nb", "Nb", "S", "S", "S", "S", "S", "S", "S", "S", "S", "Nb", "Nb", "Nb", "Nb", "Nb", "Nb", "Nb", "Nb", "Nb", "S", "S", "S", "S", "S", "S", "S", "S", "S"], "cartesian_positions_angstrom": [[-5.877, 7.094, -13.688], [-1.456, 2.588, -13.675], [-8.891, 6.268, -13.671], [-8.038, 9.393, -13.667], [-2.621, 8.095, -13.655], [-0.363, 5.883, -13.655], [1.864, 3.663, -13.639], [-3.679, 4.817, -13.63], [-11.173, 8.423, -13.62], [-0.044, 3.982, -12.154], [-4.49, 8.437, -12.129], [-2.259, 6.205, -12.122], [-9.826, 9.825, -12.076], [-7.622, 7.577, -12.07], [-6.669, 10.622, -12.067], [-5.412, 5.396, -12.03], [-0.914, 0.935, -11.973], [-3.141, 3.051, -11.964], [-2.025, 2.007, -9.983], [-2.722, 6.069, -9.759], [-9.317, 9.985, -9.729], [-6.832, 10.085, -9.717], [-5.205, 5.962, -9.707], [-6.008, 8.026, -8.638], [-1.938, 4.029, -8.618], [1.946, 4.002, -8.597], [-5.977, 3.999, -8.512], [-10.046, 8.024, -8.509], [-4.024, 8.076, -7.136], [-7.989, 7.965, -7.135], [-3.944, 3.967, -7.121], [-0.049, 0.045, -7.117], [0.002, 4.01, -7.102], [0.0, 2.005, -5.671], [-8.019, 6.015, -5.671], [-8.019, 10.024, -5.671], [0.0, 6.015, -5.671], [-4.01, 6.015, -5.671], [-6.015, 10.024, -4.253], [-2.005, 6.015, -4.253], [-6.015, 6.015, -4.253], [2.005, 2.005, -4.253], [-2.005, 2.005, -4.253], [-10.024, 8.019, -2.835], [-6.015, 4.01, -2.835], [-6.015, 8.019, -2.835], [2.005, 4.01, -2.835], [-2.005, 4.01, -2.835], [-4.01, 8.019, -1.418], [0.0, 4.01, -1.418], [-4.01, 4.01, -1.418], [-8.019, 8.019, -1.418], [0.0, 0.0, -1.418], [-8.019, 6.015, 0.0], [0.0, 6.015, 0.0], [-4.01, 6.015, 0.0], [-8.019, 10.024, 0.0], [0.0, 2.005, 0.0], [-2.005, 6.015, 1.418], [2.005, 2.005, 1.418], [-2.005, 2.005, 1.418], [-6.015, 6.015, 1.418], [-6.015, 10.024, 1.418], [-2.005, 8.019, 2.835], [2.005, 4.01, 2.835], [-2.005, 4.01, 2.835], [-6.015, 8.019, 2.835], [-10.024, 8.019, 2.835], [0.0, 4.01, 4.253], [-8.019, 8.019, 4.253], [0.0, 0.0, 4.253], [-4.01, 4.01, 4.253], [-4.01, 8.019, 4.253], [0.0, 6.015, 5.671], [-8.019, 10.024, 5.671], [0.0, 2.005, 5.671], [-4.01, 6.015, 5.671], [-8.019, 6.015, 5.671], [-6.013, 6.011, 7.104], [-5.97, 9.967, 7.121], [-2.049, 6.073, 7.123], [-1.95, 1.985, 7.136], [1.95, 2.032, 7.139], [-10.019, 7.991, 8.51], [-2.022, 4.038, 8.513], [-6.031, 7.956, 8.61], [-5.999, 4.074, 8.612], [2.007, 4.016, 8.641], [-0.063, 4.821, 9.708], [-7.964, 11.221, 9.726], [-8.072, 8.736, 9.748], [-3.968, 3.293, 9.762], [-4.013, 8.053, 9.986], [-2.939, 6.904, 11.963], [-5.053, 9.136, 11.979], [-0.598, 4.625, 12.039], [-7.382, 11.408, 12.06], [1.6, 2.444, 12.08], [-8.196, 8.242, 12.099], [-3.792, 3.778, 12.12], [-1.542, 1.584, 12.134], [-5.976, 6.028, 12.167], [-2.36, 5.186, 13.626], [-6.86, 9.643, 13.64], [-5.688, 4.106, 13.647], [-10.034, 8.643, 13.657], [-7.877, 6.374, 13.658], [0.594, 5.933, 13.677], [-4.574, 7.448, 13.68], [-0.155, 2.908, 13.683], [2.886, 3.773, 13.688], [-9.592, 6.87, 15.444], [-6.474, 7.761, 15.444], [0.209, 1.078, 15.444], [-8.701, 9.989, 15.444], [-2.018, 3.306, 15.444], [1.1, 4.197, 15.444], [-4.246, 5.534, 15.444], [-1.127, 6.425, 15.444], [-3.355, 8.652, 15.444], [-10.013, 8.679, 17.161], [-6.895, 9.57, 17.161], [-0.212, 2.887, 17.161], [2.907, 3.778, 17.161], [-2.439, 5.114, 17.161], [0.679, 6.005, 17.161], [-4.667, 7.342, 17.161], [-5.558, 4.223, 17.161], [-7.786, 6.451, 17.161], [-8.206, 8.257, 18.877], [-5.088, 9.148, 18.877], [1.595, 2.465, 18.877], [-7.315, 11.375, 18.877], [-0.632, 4.692, 18.877], [-1.523, 1.574, 18.877], [-2.86, 6.92, 18.877], [-3.751, 3.801, 18.877], [-5.979, 6.029, 18.877], [-10.013, 8.678, 20.594], [-6.895, 9.57, 20.594], [-0.212, 2.887, 20.594], [2.907, 3.778, 20.594], [-2.44, 5.114, 20.594], [0.679, 6.005, 20.594], [-4.667, 7.342, 20.594], [-5.558, 4.223, 20.594], [-7.786, 6.451, 20.594], [-9.592, 6.87, 22.31], [-6.474, 7.761, 22.31], [0.209, 1.078, 22.31], [-8.701, 9.989, 22.31], [-2.018, 3.306, 22.31], [1.1, 4.197, 22.31], [-4.246, 5.534, 22.31], [-1.127, 6.425, 22.31], [-3.355, 8.652, 22.31], [-10.013, 8.679, 24.027], [-6.895, 9.57, 24.027], [-0.212, 2.887, 24.027], [2.907, 3.778, 24.027], [-2.439, 5.114, 24.027], [0.679, 6.005, 24.027], [-4.667, 7.342, 24.027], [-5.558, 4.223, 24.027], [-7.786, 6.451, 24.027], [-8.206, 8.257, 25.744], [-5.088, 9.148, 25.744], [1.595, 2.465, 25.744], [-7.315, 11.375, 25.744], [-0.632, 4.692, 25.744], [-1.523, 1.574, 25.744], [-2.86, 6.92, 25.744], [-3.751, 3.801, 25.744], [-5.979, 6.029, 25.744]]}, "structure_relaxed_in_r2scan": {"lattice_angstrom": [[4.01, 4.01, 0.0], [-12.029, 8.019, 0.0], [-3.402, 4.557, 40.792]], "species": ["Nb", "Nb", "Nb", "Nb", "Nb", "Nb", "Nb", "Nb", "Nb", "S", "S", "S", "S", "S", "S", "S", "S", "S", "Ga", "Ga", "Ga", "Ga", "Ga", "As", "As", "As", "As", "As", "Ga", "Ga", "Ga", "Ga", "Ga", "As", "As", "As", "As", "As", "Ga", "Ga", "Ga", "Ga", "Ga", "As", "As", "As", "As", "As", "Ga", "Ga", "Ga", "Ga", "Ga", "As", "As", "As", "As", "As", "Ga", "Ga", "Ga", "Ga", "Ga", "As", "As", "As", "As", "As", "Ga", "Ga", "Ga", "Ga", "Ga", "As", "As", "As", "As", "As", "Ga", "Ga", "Ga", "Ga", "Ga", "As", "As", "As", "As", "As", "Ga", "Ga", "Ga", "Ga", "Ga", "S", "S", "S", "S", "S", "S", "S", "S", "S", "Nb", "Nb", "Nb", "Nb", "Nb", "Nb", "Nb", "Nb", "Nb", "S", "S", "S", "S", "S", "S", "S", "S", "S", "Nb", "Nb", "Nb", "Nb", "Nb", "Nb", "Nb", "Nb", "Nb", "S", "S", "S", "S", "S", "S", "S", "S", "S", "Nb", "Nb", "Nb", "Nb", "Nb", "Nb", "Nb", "Nb", "Nb", "S", "S", "S", "S", "S", "S", "S", "S", "S", "Nb", "Nb", "Nb", "Nb", "Nb", "Nb", "Nb", "Nb", "Nb", "S", "S", "S", "S", "S", "S", "S", "S", "S"], "cartesian_positions_angstrom": [[-5.893, 7.225, -13.584], [-1.507, 2.612, -13.56], [-8.898, 6.309, -13.61], [-7.982, 9.433, -13.603], [-2.725, 8.264, -13.585], [-0.299, 5.889, -13.597], [1.836, 3.808, -13.553], [-3.772, 4.845, -13.558], [-11.143, 8.429, -13.56], [-0.063, 4.059, -12.031], [-4.516, 8.518, -11.988], [-2.284, 6.266, -12.121], [-9.833, 9.898, -12.042], [-7.667, 7.642, -11.965], [-6.671, 10.667, -11.972], [-5.463, 5.461, -11.929], [-0.898, 0.995, -11.847], [-3.196, 3.098, -11.843], [-2.059, 1.988, -9.922], [-2.72, 6.083, -9.761], [-9.325, 9.99, -9.698], [-6.868, 10.066, -9.66], [-5.172, 5.984, -9.636], [-6.014, 8.029, -8.565], [-1.955, 4.032, -8.564], [1.957, 3.998, -8.506], [-5.982, 4.007, -8.479], [-10.058, 8.02, -8.474], [-4.019, 8.088, -7.1], [-8.007, 7.948, -7.1], [-3.967, 3.947, -7.086], [-0.03, 0.063, -7.061], [-0.016, 4.008, -7.074], [-0.011, 2.03, -5.642], [-8.019, 6.014, -5.63], [-8.024, 10.017, -5.703], [0.01, 5.995, -5.65], [-4.003, 6.016, -5.708], [-6.015, 10.024, -4.253], [-2.005, 6.015, -4.253], [-6.015, 6.015, -4.253], [2.005, 2.005, -4.253], [-2.005, 2.005, -4.253], [-10.024, 8.019, -2.835], [-6.015, 4.01, -2.835], [-6.015, 8.019, -2.835], [2.005, 4.01, -2.835], [-2.005, 4.01, -2.835], [-4.01, 8.019, -1.418], [0.0, 4.01, -1.418], [-4.01, 4.01, -1.418], [-8.019, 8.019, -1.418], [0.0, 0.0, -1.418], [-8.019, 6.015, 0.0], [0.0, 6.015, 0.0], [-4.01, 6.015, 0.0], [-8.019, 10.024, 0.0], [0.0, 2.005, 0.0], [-2.005, 6.015, 1.418], [2.005, 2.005, 1.418], [-2.005, 2.005, 1.418], [-6.015, 6.015, 1.418], [-6.015, 10.024, 1.418], [-2.005, 8.019, 2.835], [2.005, 4.01, 2.835], [-2.005, 4.01, 2.835], [-6.015, 8.019, 2.835], [-10.024, 8.019, 2.835], [0.0, 4.01, 4.253], [-8.019, 8.019, 4.253], [0.0, 0.0, 4.253], [-4.01, 4.01, 4.253], [-4.01, 8.019, 4.253], [0.006, 6.016, 5.702], [-8.022, 10.018, 5.702], [-0.003, 2.006, 5.629], [-4.024, 6.026, 5.639], [-7.99, 6.005, 5.646], [-5.999, 6.014, 7.067], [-5.948, 9.988, 7.065], [-2.064, 6.043, 7.07], [-1.937, 1.995, 7.101], [1.934, 2.025, 7.092], [-10.028, 7.992, 8.462], [-2.022, 4.038, 8.479], [-6.011, 7.972, 8.528], [-5.973, 4.055, 8.517], [2.005, 4.009, 8.566], [-0.046, 4.848, 9.64], [-7.979, 11.185, 9.649], [-8.063, 8.731, 9.68], [-3.963, 3.29, 9.76], [-3.979, 8.095, 9.902], [-3.028, 6.895, 11.807], [-5.151, 9.153, 11.846], [-0.665, 4.573, 11.916], [-7.448, 11.413, 11.971], [1.536, 2.418, 11.932], [-8.27, 8.22, 12.014], [-3.87, 3.747, 12.12], [-1.615, 1.55, 12.012], [-6.082, 6.014, 12.012], [-2.371, 5.221, 13.533], [-6.988, 9.642, 13.57], [-5.876, 4.152, 13.546], [-10.126, 8.664, 13.57], [-7.958, 6.328, 13.566], [0.578, 5.773, 13.599], [-4.652, 7.46, 13.539], [-0.197, 2.837, 13.59], [2.77, 3.724, 13.591], [-9.68, 6.828, 15.35], [-6.551, 7.723, 15.234], [0.114, 1.04, 15.327], [-8.774, 9.951, 15.296], [-2.113, 3.307, 15.187], [1.004, 4.163, 15.404], [-4.326, 5.52, 15.172], [-1.213, 6.412, 15.365], [-3.446, 8.625, 15.418], [-10.06, 8.671, 16.987], [-7.03, 9.461, 17.014], [-0.388, 2.804, 17.0], [2.874, 3.721, 17.001], [-2.608, 4.981, 16.977], [0.709, 6.106, 16.981], [-4.874, 7.219, 16.987], [-5.49, 4.297, 16.993], [-7.832, 6.544, 17.01], [-8.303, 8.232, 18.706], [-5.18, 9.114, 18.658], [1.46, 2.432, 18.664], [-7.382, 11.324, 18.693], [-0.73, 4.689, 18.611], [-1.624, 1.524, 18.753], [-2.948, 6.887, 18.633], [-3.819, 3.765, 18.734], [-6.088, 5.978, 18.734], [-10.033, 8.658, 20.366], [-7.025, 9.508, 20.383], [-0.296, 2.954, 20.396], [2.795, 3.641, 20.372], [-2.492, 5.114, 20.392], [0.509, 5.946, 20.403], [-4.748, 7.307, 20.384], [-5.625, 4.145, 20.397], [-7.902, 6.467, 20.395], [-9.716, 6.849, 22.046], [-6.566, 7.728, 22.173], [0.108, 1.055, 22.004], [-8.798, 9.927, 22.157], [-2.139, 3.295, 22.098], [1.038, 4.167, 22.123], [-4.338, 5.499, 22.094], [-1.216, 6.38, 22.079], [-3.428, 8.63, 22.051], [-10.262, 8.543, 23.786], [-6.937, 9.676, 23.798], [-0.346, 2.821, 23.78], [2.917, 3.779, 23.779], [-2.529, 5.185, 23.773], [0.532, 5.97, 23.797], [-4.607, 7.336, 23.793], [-5.66, 4.073, 23.783], [-8.056, 6.29, 23.781], [-8.333, 8.204, 25.394], [-5.225, 9.068, 25.559], [1.512, 2.434, 25.4], [-7.406, 11.32, 25.595], [-0.752, 4.655, 25.472], [-1.619, 1.537, 25.446], [-2.944, 6.908, 25.593], [-3.845, 3.796, 25.463], [-6.086, 5.985, 25.355]]}}], "notes_on_the_results": {"notes": ["the relaxation of cell 2 stopped before it had settled, so those values aren't a fully relaxed interface's", "the search could add or remove atoms at the chemical potentials given, as if from a reservoir, and the interface energy includes what that gained; had the two crystals been their only source, with pure elements left over, the same cells would give 1.44 J/m², or less if those elements reacted in turn", "the calculated gap is 0.2 to 0.4 eV narrower than the measured one"]}, "run_times": ["structure search with the learned potential PET-MAD, 2 runs (100 to 174 atoms): 525 to 791 s each on 16 vCPUs (AMD EPYC).", "r²SCAN relaxation in our DFT code, 2 runs (100 to 174 atoms): 442 to 1,022 s each on 16 vCPUs (AMD EPYC, Intel Xeon).", "r²SCAN single point in our DFT code (100 atoms): 560 s on 16 vCPUs (AMD EPYC).", "r²SCAN single point in our DFT code (174 atoms): 116 s on 60 vCPUs (AMD EPYC)."]}